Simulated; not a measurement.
{"formula": "Mn5NiPd6", "space_group": "Immm", "property": "relaxed structure and formation energy", "method": {"name": "r²SCAN", "program": "dft", "known_error": "On magnetic metals in our tests, it missed measured formation enthalpies by 0.08 eV per atom and volumes by 2% on average. Its competing phases and elements may have used any of our builds. Put on one zero, their energies agreed within 0.13 meV per atom in nine of ten, but about one magnetic run in fifty ended in another state."}, "notes": ["A learned potential took the relaxation's first steps, and DFT finished it. No distortion of lower symmetry was looked for, except any that an order of spins or orbitals brings, so the crystal may be unstable against one.", "The hull is built from a list of measured and predicted phases of these elements, in the same method. Most of those were relaxed by a learned potential and then loosely by DFT, which in a few left the potential's cell as it was.", "In our tests the cohesive energies of 22 transition metals missed by 0.4 eV per atom on average, and a compound carries its elements' errors in proportion.", "The states at the Fermi level are averaged over about 0.1 eV.", "A label such as Mn1 counts that element's sites, in the structure's order.", "The formation energy is relative to antiferromagnetic δ-Mn (lower in r²SCAN than its usual form), ferromagnetic fcc Ni and fcc Pd (ferromagnetic in r²SCAN, unlike the real metal; the moments lower that metal by about 10 meV per Pd atom).", "Our list of phases has no other structure of this formula, so none was compared.", "r²SCAN can give a metal moments that are too large, or that the real one lacks, and can choose the wrong order.", "r²SCAN's large moments on Mn made several metals' volumes over 5% too large in our tests."], "values": {"formation_energy_eV_per_atom": -0.454, "energy_above_hull_meV_per_atom": 31, "cohesive_energy_eV_per_atom": 4.24, "band_gap_eV": 0.0, "states_at_fermi_level_per_eV_per_atom": 0.39, "unenhanced_sommerfeld_coefficient_mJ_per_K2_per_mol_of_atoms": 0.91, "density_g_per_cm3": 9.33, "volume_Å3_per_atom": 14.41, "magnetic_order": "antiferromagnetic", "kind_of_order_is_decided_in_this_method": true, "net_moment_μB_per_formula_unit": 0.0, "dimensions_of_bonding": 3, "is_polar": false, "nearest_neighbours_Å": {"Mn–Pd": 2.65, "Ni–Pd": 2.7}, "neighbours": {"Mn1": "8 Pd at 2.69 Å and 4 Mn at 2.82 Å [cuboctahedron]", "Mn2": "8 Pd (2 at 2.65, 4 at 2.69 and 2 at 2.76 Å), 2 Ni at 2.77 Å and 2 Mn at 2.86 Å [cuboctahedron]", "Mn3": "8 Pd (4 at 2.69 and 4 at 2.70 Å) and 4 Mn (2 at 2.82 and 2 at 2.86 Å) [cuboctahedron]", "Ni": "8 Pd at 2.70 Å and 4 Mn at 2.77 Å [cuboctahedron]", "Pd1": "6 Mn (2 at 2.65, 2 at 2.69 and 2 at 2.70 Å), 2 Ni at 2.70 Å and 4 Pd at 2.81 Å [cuboctahedron]", "Pd2": "7 Mn (5 at 2.69, 1 at 2.70 and 1 at 2.76 Å), 1 Ni at 2.70 Å and 4 Pd (2 at 2.81 and 2 at 2.82 Å) [cuboctahedron]"}, "shortest_distances_of_other_pairs_Å": {"Ni–Ni": 3.97}, "lowest_mixture_of_other_formulas": [{"formula": "Mn7Pd9", "space_group": "I4/mmm", "share_of_atoms": 0.889, "formation_energy_eV_per_atom": -0.521, "structure_is_from": "the Materials Project"}, {"formula": "MnNi3", "space_group": "Pm-3m", "share_of_atoms": 0.111, "formation_energy_eV_per_atom": -0.203, "structure_is_from": "the Materials Project"}], "energy_above_that_mixture_meV_per_atom": 31}, "structure": {"cell": {"a": 3.975, "b": 7.269, "c": 11.972}, "sites": [["Mn", "2a", 0, 0, 0], ["Mn", "4i", 0, 0, 0.3394], ["Mn", "4j", 0.5, 0, 0.1675], ["Ni", "2d", 0.5, 0, 0.5], ["Pd", "4h", 0, 0.2505, 0.5], ["Pd", "8l", 0, 0.2498, 0.1663]], "relaxed_in": "r²SCAN", "before_relaxation": {"source": "a calculated one from the Alexandria database", "space_group": "Immm", "cell": {"a": 4.085, "b": 7.103, "c": 12.274}, "sites": [["Mn", "2a", 0, 0, 0], ["Mn", "4i", 0, 0, 0.3478], ["Mn", "4j", 0.5, 0, 0.1732], ["Ni", "2d", 0.5, 0, 0.5], ["Pd", "4h", 0, 0.2631, 0.5], ["Pd", "8l", 0, 0.2457, 0.166]]}}, "run_times": {"relaxation_and_ground_state": ["The learned potential PET-OMat, first guess at the structure, which DFT may not use (12 atoms): 10 s on 4 vCPUs (AMD EPYC).", "r²SCAN single point, 12 runs (12 atoms, spin-polarised): from 26 s (48 k-points) to 88 s (240 k-points, light settings) on 4 vCPUs (Intel Xeon), summing to 12 min.", "r²SCAN single point, 28 runs (spin-polarised): from 11 s (12 atoms, 300 k-points, light settings) to 2.7 min (24 atoms, 180 k-points, light settings) on 16 vCPUs, summing to 24 min.", "r²SCAN relaxation, 6 runs (spin-polarised): from 23 s (12 atoms, 243 k-points, 5 steps) to 4.0 min (24 atoms, 120 k-points, 15 steps) on 16 vCPUs, summing to 10 min.", "r²SCAN single point with band energies (24 atoms, 270 k-points, bands at 120 k-points, spin-polarised): 78 s on 16 vCPUs (Intel Xeon).", "Together these used 10 vCPU-hours."]}}